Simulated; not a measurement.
{"formula": "C28H34CuN4O6", "space_group": "P-1", "property": "electric field gradients and quadrupole couplings", "method": {"name": "r²SCAN+rVV10", "program": "dft", "known_error": "In our tests on 74 crystals, none a known magnet or with a U, 83 quadrupole couplings lay typically 10% from the measured ones, but small ones can be far off, and in four salts with nearly degenerate d orbitals Fe's Mössbauer splittings were mostly 1.6 to 3 times too large."}, "notes": ["The gradients are for atoms at rest. Vzz is the tensor's principal value of largest size. A coupling is the size of eQVzz/h, for the isotope's tabulated quadrupole moment Q (Stone, IAEA, INDC(NDS)-0833, 2021). A site's number counts its element's sites in the structure's order.", "The gradients are those of the magnetic state, whose order, uneven filling of the orbitals or slight distortion can give a site a gradient or an asymmetry that the structure's symmetry forbids. Where it makes a site's atoms differ, the largest is given. An NQR line leaves out the hyperfine field of that order, which would split it.", "Our tests had no ²H, and no ¹⁴N in a molecule. Where water or a CH₃, NH₃ or NH₄ group turns, a measured coupling is an average, and can be far smaller.", "The remaining notes are on the crystal's structure and ground state.", "r²SCAN binds monovalent Cu in oxides too weakly against divalent Cu and the metal, by about 0.1 eV for each Cu atom in our test against measurement. So it makes Cu₂O unstable against CuO and Cu, though the real one is stable.", "Without a U, the gap in r²SCAN+rVV10 of a compound with moments on an open d shell can be several times too narrow.", "r²SCAN+rVV10 can choose the wrong magnetic order, or give one to a crystal that really has none."], "caution": "Some of these results are doubtful; see the notes after them.", "structure": {"cell": {"a": 7.521, "b": 9.254, "c": 11.025, "alpha": 75.28, "beta": 75.46, "gamma": 65.44}, "sites": [["N", "2i", 0.0318, 0.1685, 0.0618], ["N", "2i", 0.186, 0.2147, 0.0067], ["H", "2i", -0.0638, 0.4659, 0.7737], ["H", "2i", 0.2584, 0.2369, 0.3668], ["H", "2i", 0.2456, 0.1146, 0.5954], ["H", "2i", 0.1845, 0.4343, 0.7639], ["H", "2i", 0.3044, 0.4995, 0.0669], ["H", "2i", 0.2788, 0.1759, 0.9254], ["H", "2i", 0.2155, 0.8406, 0.6685], ["H", "2i", 0.3201, 0.8115, 0.8035], ["H", "2i", 0.3684, 0.5879, 0.3317], ["H", "2i", 0.3542, 0.4606, 0.5596], ["H", "2i", 0.4878, 0.3081, 0.0407], ["H", "2i", 0.3907, 0.8963, 0.3825], ["H", "2i", 0.361, 0.4387, 0.918], ["H", "2i", 0.3534, 0.6438, 0.7376], ["H", "2i", 0.2899, 0.0291, 0.2475], ["H", "2i", 0.4262, 0.7953, 0.185], ["H", "2i", 0.4756, -0.0085, 0.7275], ["Cu", "1a", 0, 0, 0], ["C", "2i", -0.0266, 0.6455, 0.8389], ["C", "2i", 0.1204, 0.2743, 0.4329], ["C", "2i", 0.1139, 0.2053, 0.5603], ["C", "2i", 0.0729, 0.8166, 0.2166], ["C", "2i", 0.063, 0.7459, 0.3542], ["C", "2i", 0.0668, 0.7475, 0.8432], ["C", "2i", 0.0479, 0.6053, 0.6119], ["C", "2i", 0.0392, 0.5283, 0.7501], ["C", "2i", 0.1882, 0.3267, 0.0634], ["C", "2i", 0.2318, 0.6264, 0.3986], ["C", "2i", 0.2238, 0.5564, 0.5259], ["C", "2i", 0.2491, 0.762, 0.7591], ["C", "2i", 0.3431, 0.3969, 0.0206], ["C", "2i", 0.4274, 0.9442, 0.2816], ["O", "2i", 0.0894, 0.0903, 0.8233], ["O", "2i", 0.2371, 0.7841, 0.1435], ["O", "2i", 0.4711, 0.1815, 0.7914]], "relaxed_in": "r²SCAN+rVV10", "starting_structure": "a measured one from the Crystallography Open Database"}, "values": {"sites": {"N1": {"Vzz_1e21_V_per_m2": 7.5, "asymmetry": 0.21, "isotope": "14N", "quadrupole_coupling_size_MHz": 3.71, "highest_NQR_line_MHz": 2.98}, "N2": {"Vzz_1e21_V_per_m2": 6.55, "asymmetry": 0.96, "isotope": "14N", "quadrupole_coupling_size_MHz": 3.24, "highest_NQR_line_MHz": 3.21}, "H1": {"Vzz_1e21_V_per_m2": 2.75, "asymmetry": 0.03, "isotope": "2H", "quadrupole_coupling_size_MHz": 0.19, "highest_NQR_line_MHz": 0.144}, "H2": {"Vzz_1e21_V_per_m2": 2.88, "asymmetry": 0.06, "isotope": "2H", "quadrupole_coupling_size_MHz": 0.199, "highest_NQR_line_MHz": 0.153}, "H3": {"Vzz_1e21_V_per_m2": 2.91, "asymmetry": 0.04, "isotope": "2H", "quadrupole_coupling_size_MHz": 0.201, "highest_NQR_line_MHz": 0.153}, "H4": {"Vzz_1e21_V_per_m2": 2.62, "asymmetry": 0.04, "isotope": "2H", "quadrupole_coupling_size_MHz": 0.181, "highest_NQR_line_MHz": 0.137}, "H5": {"Vzz_1e21_V_per_m2": 2.76, "asymmetry": 0.04, "isotope": "2H", "quadrupole_coupling_size_MHz": 0.191, "highest_NQR_line_MHz": 0.145}, "H6": {"Vzz_1e21_V_per_m2": 2.74, "asymmetry": 0.19, "isotope": "2H", "quadrupole_coupling_size_MHz": 0.189, "highest_NQR_line_MHz": 0.151}, "H7": {"Vzz_1e21_V_per_m2": 2.77, "asymmetry": 0.03, "isotope": "2H", "quadrupole_coupling_size_MHz": 0.192, "highest_NQR_line_MHz": 0.145}, "H8": {"Vzz_1e21_V_per_m2": 2.87, "asymmetry": 0.04, "isotope": "2H", "quadrupole_coupling_size_MHz": 0.198, "highest_NQR_line_MHz": 0.151}, "H9": {"Vzz_1e21_V_per_m2": 2.9, "asymmetry": 0.05, "isotope": "2H", "quadrupole_coupling_size_MHz": 0.2, "highest_NQR_line_MHz": 0.153}, "H10": {"Vzz_1e21_V_per_m2": 2.84, "asymmetry": 0.07, "isotope": "2H", "quadrupole_coupling_size_MHz": 0.197, "highest_NQR_line_MHz": 0.151}, "H11": {"Vzz_1e21_V_per_m2": 2.78, "asymmetry": 0.04, "isotope": "2H", "quadrupole_coupling_size_MHz": 0.192, "highest_NQR_line_MHz": 0.146}, "H12": {"Vzz_1e21_V_per_m2": 2.68, "asymmetry": 0.08, "isotope": "2H", "quadrupole_coupling_size_MHz": 0.185, "highest_NQR_line_MHz": 0.143}, "H13": {"Vzz_1e21_V_per_m2": 2.83, "asymmetry": 0.04, "isotope": "2H", "quadrupole_coupling_size_MHz": 0.196, "highest_NQR_line_MHz": 0.148}, "H14": {"Vzz_1e21_V_per_m2": 2.82, "asymmetry": 0.04, "isotope": "2H", "quadrupole_coupling_size_MHz": 0.195, "highest_NQR_line_MHz": 0.148}, "H15": {"Vzz_1e21_V_per_m2": 2.69, "asymmetry": 0.08, "isotope": "2H", "quadrupole_coupling_size_MHz": 0.186, "highest_NQR_line_MHz": 0.143}, "H16": {"Vzz_1e21_V_per_m2": 2.99, "asymmetry": 0.19, "isotope": "2H", "quadrupole_coupling_size_MHz": 0.206, "highest_NQR_line_MHz": 0.165}, "H17": {"Vzz_1e21_V_per_m2": 2.77, "asymmetry": 0.07, "isotope": "2H", "quadrupole_coupling_size_MHz": 0.191, "highest_NQR_line_MHz": 0.147}, "Cu": {"Vzz_1e21_V_per_m2": -8.06, "asymmetry": 0.43, "Vzz_axis": "at 89° to its shortest bond (to N)", "isotope": "63Cu", "quadrupole_coupling_size_MHz": 42.9, "highest_NQR_line_MHz": 22.1}, "C1": {"Vzz_1e21_V_per_m2": 0.8, "asymmetry": 0.44}, "C2": {"Vzz_1e21_V_per_m2": 2.69, "asymmetry": 0.22}, "C3": {"Vzz_1e21_V_per_m2": 3.22, "asymmetry": 0.1}, "C4": {"Vzz_1e21_V_per_m2": 3.65, "asymmetry": 0.41}, "C5": {"Vzz_1e21_V_per_m2": 2.16, "asymmetry": 0.58}, "C6": {"Vzz_1e21_V_per_m2": -1.93, "asymmetry": 0.6}, "C7": {"Vzz_1e21_V_per_m2": 3.24, "asymmetry": 0.3}, "C8": {"Vzz_1e21_V_per_m2": -0.92, "asymmetry": 0.79}, "C9": {"Vzz_1e21_V_per_m2": -2.33, "asymmetry": 0.29}, "C10": {"Vzz_1e21_V_per_m2": 3.16, "asymmetry": 0.14}, "C11": {"Vzz_1e21_V_per_m2": 2.71, "asymmetry": 0.2}, "C12": {"Vzz_1e21_V_per_m2": 0.85, "asymmetry": 0.46}, "C13": {"Vzz_1e21_V_per_m2": 1.03, "asymmetry": 0.3}, "C14": {"Vzz_1e21_V_per_m2": 3.74, "asymmetry": 0.07}, "O1": {"Vzz_1e21_V_per_m2": 9.64, "asymmetry": 0.72, "isotope": "17O", "quadrupole_coupling_size_MHz": 5.97, "highest_NQR_line_MHz": 1.65}, "O2": {"Vzz_1e21_V_per_m2": -12.6, "asymmetry": 0.52, "isotope": "17O", "quadrupole_coupling_size_MHz": 7.81, "highest_NQR_line_MHz": 2.24}, "O3": {"Vzz_1e21_V_per_m2": -15.8, "asymmetry": 0.99, "isotope": "17O", "quadrupole_coupling_size_MHz": 9.77, "highest_NQR_line_MHz": 2.59}}}, "ground_state": {"method": "r²SCAN+rVV10", "program": "dft", "energy_above_hull_meV_per_atom": 166, "magnetic_order": "ferromagnetic", "kind_of_order_is_decided_in_this_method": false}, "notes_on_the_results": {"notes": ["By Löwdin's projections, Cu's d orbitals hold 9.31 electrons, and dxy + dx²−y² − (dxz + dyz)/2 − dz² is −0.57, with z along the axis of Vzz. These counts move charge from anions to cations, so they compare only between sites with like neighbours, and to about 0.03 electron. A positive imbalance makes Vzz more positive, but uneven p orbitals, which aren't counted, often outweigh it.", "Where the asymmetry is near 1, Vzz's sign and axis say little.", "The remaining notes are on the crystal's structure and ground state.", "The crystal's relaxation moved far from the starting structure.", "Its volume ends 6% smaller and its cell's a ends 6% shorter than in the measured structure from which it began. The calculation leaves out thermal and zero-point expansion.", "The magnetic order is undecided, since the lowest states are too close to rank with confidence. The spins lie 7.5 Å or more apart and hardly couple, so they would be paramagnetic at all but the lowest temperatures."]}, "run_times": {"this_property": ["r²SCAN+rVV10 single point with electric field gradients (73 atoms, 72 k-points, spin-polarised): 1.9 min on 16 vCPUs (AMD EPYC).", "r²SCAN+rVV10 single point (73 atoms, 72 k-points, spin-polarised): 2.9 min on 16 vCPUs (AMD EPYC).", "Together these used 76 vCPU-minutes."]}}